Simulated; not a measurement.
{"formula": "Si2N3H", "space_group": "Cmc2_1", "property": "refractive index and optical absorption", "method": {"name": "r²SCAN by independent particles, moved to HSE06's gap, without excitons, local fields, phonons or spin–orbit coupling", "program": "dft", "known_error": "In our tests on 54 crystals with direct gaps over 1.2 eV, it missed the refractive index measured below the gap by 3% on average, while Abbe numbers were about a quarter too high, and absorption near the edge was often only half the measured."}, "notes": ["The onsets share the error of HSE06's gap. In our tests on 19 crystals other than halides to which it gave over 6 eV, HSE06 missed the measured gap, mostly an edge of absorption, by 0.65 eV on average, and was usually too narrow.", "The remaining notes are on the crystal's structure and ground state.", "The gap in r²SCAN is typically 20 to 30% too narrow, by our tests."], "values": {"refractive_index_at_long_wavelengths": 1.85, "electronic_permittivity": 3.43, "refractive_index_at_589_nm": 1.87, "refractive_index_at_589_nm_by_polarisation": {"along a": 1.85, "along b": 1.88, "along c": 1.89}, "birefringence_at_long_wavelengths": 0.041, "birefringence_at_589_nm": 0.042, "abbe_number": 57, "onset_of_direct_absorption_at_1_per_μm_eV": 7.17, "onset_above_band_gap_eV": 0.59, "onset_of_direct_absorption_at_10_per_μm_eV": 7.46, "direct_absorption_at_589_nm_per_μm": 0, "efficiency_of_an_ideal_solar_cell_0.5_μm_thick_by_direct_absorption_percent": 0.0}, "structure": {"cell": {"a": 9.198, "b": 5.416, "c": 4.821}, "sites": [["Si", "8b", 0.1744, 0.1586, 0], ["N", "4a", 0, 0.2578, 0.0669], ["N", "8b", 0.2105, 0.1255, 0.6503], ["H", "4a", 0, 0.4003, 0.2045]], "relaxed_in": "r²SCAN", "starting_structure": "a calculated one from the Alexandria database"}, "ground_state": {"method": "r²SCAN", "program": "dft", "energy_above_hull_meV_per_atom": 0, "magnetic_order": "none"}, "notes_on_the_results": {"notes": ["Every transition is moved up by 0.94 eV, which makes the least direct gap 6.77 eV, as in HSE06. The band gap in HSE06 is 6.58 eV, and without phonons nothing is absorbed between the two.", "The transition across r²SCAN's least direct gap, at Γ, is weak: its Kane energy 2|p|²/m is 0.90 eV, as a mean over polarisations (0.00 along a, 0.00 along b and 2.7 along c). The first transition at that point whose mean Kane energy is 1 eV or more lies 0.64 eV higher.", "Direct absorption that is under 1 per μm, but can still matter in a thick piece, begins at the least direct gap of 6.77 eV.", "Some polarisation reaches 1 per μm at 6.83 eV, and at 7.45 eV all of them do, a spread of 0.62 eV. By axis, it is first reached at 7.45 eV along a, 7.31 eV along b and 6.83 eV along c.", "Up to 14 eV, the mean ε₂, smoothed by 0.1 eV, has peaks of 4.6 at 8.7 eV, 5.4 at 10.9 eV, 5.3 at 12.0 eV and 5.0 at 13.2 eV."]}, "run_times": {"this_property": ["HSE06 single point with band energies (12 atoms, 48 k-points, bands at 1 k-point): 9 s on 16 vCPUs (AMD EPYC).", "r²SCAN single point with independent-particle optics (12 atoms, 120 k-points, 60-point k-mesh for the optics, 56 bands, k·p interpolation between the k-points): 13 s on 4 vCPUs (AMD EPYC).", "r²SCAN single point with independent-particle optics (12 atoms, 120 k-points, 1 k-point for the optics, 22 empty bands): 7 s on 4 vCPUs (AMD EPYC).", "Together these used 3.7 vCPU-minutes."]}}